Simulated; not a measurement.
{"material": "amorphous Sb₂₄Ge₁₄Te₆₂", "family": "selector and phase-change alloys", "design": {"base": "Te", "second": "Sb", "second_percent": 24, "third": "Ge", "third_percent": 14, "fourth": null, "fourth_percent": 0}, "nominal_atomic_percent": {"Ge": 14.0, "Sb": 24.0, "Te": 62.0}, "method": "A learned potential (a NEP) cooled 6 melts of about 100 atoms (starting temperature 1200 K) at 0.7 to 6.3 K/ps, under 0.3 GPa, and another, PET-MAD, annealed them. r²SCAN+rVV10 then relaxed each glass's atoms and volume at 0 K. The melts were cooled under a load, which was chosen to bring six trial glasses near their measured densities. So fast a quench leaves more disorder than a real glass has, and the composition may really crystallise or unmix. The cells were relaxed in r²SCAN+rVV10 at one k-point, without spin, first by VASP and then more tightly by our DFT code, which moved a cell's atoms by up to 0.75 Å. The density, the neighbours, the spectrum and HSE06's levels are our DFT code's, of the cells as it left them. The moduli, the formation energy and any dielectric constant are VASP's, of the cells as VASP had left them. A cell counts as relaxed if no force is over 0.15 eV/Å. A learned potential proposes how the ions follow a strain or a field, and directions in which it slides are pinned. That can leave one cell's modulus a fifth too high. The moduli are Voigt's averages, an upper bound. Neighbours are counted within 0.4 Å of the sum of their covalent radii but not across four-membered rings, and their means are over the atoms. The mean bond length averages each kind of bond's median. The formation energy is from the elements' crystals and molecules, whose runs had their own cutoff and k-meshes, with no correction. The electrons' responses are plain r²SCAN's. The spectrum is our DFT code's, of independent electrons on a 2×2×2 mesh, with the empty bands raised by HSE06's shift. Tauc's line is fitted where α is 100,000 to 400,000 per cm. The index is at 1550 nm, from that spectrum alone. The index leaves out the defects' absorption, below the Tauc gap or under 0.25 eV in r²SCAN. A nearly gapless cell's index can be a fifth from the others'. The gap between a cell's HSE06 levels is left out where its gap at Γ in r²SCAN+rVV10 is under 0.25 eV, as such a cell may have a lower state with spin.", "check_against_measurements": {"summary": "Against measurements on chalcogenide films and glasses, this method's mean error, and its root-mean-square error in a change, were: density 3% low and 4% (32 cases, and 1 with no value); Young's modulus 14% low and 20% (32 cases); index 7% high and 11% (18 cases); dielectric constant κ 4% high and 24% (8 cases, and 2 with no value); Tauc gap 22% low and 29% (27 cases). Over amorphous materials of all sorts, they were 1% high and 2% for 50 bond lengths, and 1% high and 13% for 53 coordination numbers. Between like materials the Tauc gap did no better than predicting no change. There were too few cases to judge dielectric constant κ. No formation energy or thermal conductivity was compared. The check didn't have our DFT code's relaxation, spectra and levels, so the errors with those are untested.", "properties": {"density": {"bar": "met", "least_change_taken_as_resolved": "10%"}, "Young's modulus": {"bar": "missed, with an error in a change of 20%, against a bar of 13% and 44% for predicting no change", "least_change_taken_as_resolved": "22%"}, "refractive index": {"bar": "missed, with an error in a change of 11%, against a bar of 3.5% and 22% for predicting no change", "least_change_taken_as_resolved": "13%"}, "mean bond length": {"bar": "missed, with an error in a change of 2.7% among films, against a bar of 2% and 22% for predicting no change", "least_change_taken_as_resolved": "4%"}, "mean coordination number": {"bar": "missed, with an error in a change of 13% (15% among films), against a bar of 10% and 69% for predicting no change", "least_change_taken_as_resolved": "17%"}}, "failed": {"Tauc gap, between like materials": "an error in a change of 29%, against a bar of 9% and 24% for predicting no change"}}, "density_g_per_cm3": {"mean": 5.719, "standard_error": 0.024, "cells": 6}, "youngs_modulus_gpa": null, "refractive_index": {"mean": 4.754, "standard_error": 0.11, "cells": 6}, "tauc_gap_ev": {"mean": 0.629, "standard_error": 0.042, "cells": 6}, "mean_coordination": {"mean": 2.663, "standard_error": 0.021, "cells": 6}, "mean_bond_length_angstrom": {"mean": 2.806, "standard_error": 0.008, "cells": 6}, "formation_energy_ev_per_atom": {"mean": 0.02, "standard_error": 0.002, "cells": 6}, "reuss_lower_bound_on_youngs_modulus_gpa": null, "neighbours": {"Ge": {"Ge": {"number": 0.119, "median_distance_angstrom": 2.583}, "Sb": {"number": 0.119, "median_distance_angstrom": 2.73}, "Te": {"number": 3.298, "median_distance_angstrom": 2.679}}, "Sb": {"Ge": {"number": 0.069, "median_distance_angstrom": 2.73}, "Sb": {"number": 0.069, "median_distance_angstrom": 2.932}, "Te": {"number": 3.139, "median_distance_angstrom": 2.887}}, "Te": {"Ge": {"number": 0.745, "median_distance_angstrom": 2.679}, "Sb": {"number": 1.215, "median_distance_angstrom": 2.887}, "Te": {"number": 0.269, "median_distance_angstrom": 2.812}}}, "spectrum": {"note": "Near and below the gap it includes the defect states that so fast a quench leaves. There one cell's transition can dominate, and so coarse a mesh can exaggerate it. Points that those lowest transitions dominate are left out.", "photon_energy_ev": [0.1, 1.1, 1.6, 2.1, 2.6, 3.1, 3.6], "epsilon_2": [0.0, 8.408, 15.127, 19.376, 20.883, 18.818, 15.221]}, "each_cells_hse06_gap_between_levels_at_gamma_ev": [null, 0.895, null, 0.773, 0.522, 0.683], "hse06_shift_of_the_spectrum_ev": 0.266, "each_cells_refractive_index": [4.611, 4.293, 4.81, 4.822, 4.931, 5.06], "notes_on_the_results": {"why_null": "Values of youngs_modulus_gpa and reuss_lower_bound_on_youngs_modulus_gpa that aren't known to be sound are left out.", "remarks": ["4 of the 6 melts showed Bragg peaks at first, and ended amorphous only when cooled again, faster.", "Cell 1 gave no response to a field. As VASP had left it, its gap in r²SCAN is under 0.25 eV, which is too narrow for a finite field.", "Cell 2 gave no response to a field. As VASP had left it, its Born charges missed their sum rule by over 0.1 e an atom, as a stalled run's can, and it is left out.", "Cell 3 gave no response to a field. As VASP had left it, its gap in r²SCAN is under 0.25 eV, which is too narrow for a finite field.", "Cell 4 gave no response to a field. As VASP had left it, its gap in r²SCAN is under 0.25 eV, which is too narrow for a finite field.", "HSE06's highest filled and lowest empty levels at Γ may be a defect's.", "HSE06's shift is how much further apart it puts the six levels on each side of the gap, on average, than r²SCAN does.", "Tauc's line is fitted to the cells' mean r²SCAN spectrum of independent electrons, raised by HSE06's shift, where α is 100,000 to 400,000 cm⁻¹.", "The cells that have a spectrum have a mean density of 5.719 g/cm³.", "These cells' mean spectrum absorbs at the index's wavelength (α is about 40,000 cm⁻¹), so that figure is the real part."]}, "run_times": ["melt and quench on a learned NEP in LAMMPS, and an anneal on PET-MAD-S 1.6, 6 runs (100 atoms): 1,025 to 1,395 s each on 4 vCPUs (AMD EPYC).", "r²SCAN+rVV10 relaxation in our DFT code, 6 runs (100 atoms): 65 to 432 s each on 8 vCPUs (AMD EPYC, Intel Xeon).", "r²SCAN optical spectrum and HSE06 levels in our DFT code, 6 runs (100 atoms): 132 to 216 s each on 16 vCPUs (AMD EPYC, Intel Xeon)."]}